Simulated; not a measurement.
{"formula": "NbO2", "space_group": "I4_1/a", "property": "a dopant's or impurity's charge states, levels and formation energy", "of": {"defect": "C on O's site", "site": ["O", "16f", 0.0127, 0.3742, 0.9898]}, "series": ["Guests on O's site in NbO2 (I4_1/a)", "C on O's site in different crystals"], "results": {"r²SCAN": {"method": {"name": "r²SCAN supercell at one k-point, searched from several starting structures in PBEsol, corrected for its size, and set against HSE06's band edges, with the energies of the states that are stable or nearly so from a larger supercell of 192 atoms at four k-points", "program": "VASP 6.6.1 for the supercells and the alignment of the band edges, and our DFT code for the host's permittivities, gap in HSE06 and competing phases, with our own scripts for the search, the relaxations and the size correction", "known_error": "As it's run here, against 16 measured levels of s and p elements on a site (12 in Si or Ge), this method was 0.09 eV off on average, or 7% of the gap (34% at worst), where guessing mid-gap is 31% off. That passed our mark. It gave no value for 2 more. The tests of the method as it's run here weren't blind: the calculation, and our rules for which values count, were refined after results on those cases had been seen, though nothing was fitted to them. Formation energies were checked only for 8 interstitial 3d metals in Si, and were 0.43 eV (16%) from measured ones on average, and mostly too low.", "formation_energies": "They are VASP's, all lowered by 0.04 eV, which is our DFT code's difference from it on single points at a charge of 0, each with its own elements. That is because VASP's PAW files here are lighter."}, "values": {"host_band_gap_in_HSE06_eV": 1.5, "stable_charges": [0, -1, -2], "further_charges_may_be_stable": true, "transition_levels": [{"charges": "0/-1", "above_valence_band_eV": 0.98, "below_conduction_band_eV": 0.52}, {"charges": "-1/-2", "below_conduction_band_eV": 0.42}], "formation_energy_with_fermi_level_at_valence_band_top_eV": {"0": 2.15, "-1": 3.13, "-2": 4.21}, "formation_energy_with_fermi_level_in_mid_gap_eV": 2.15, "growth_for_these_energies": {"favours_the_defect": "most", "chemical_potentials_from_elements_at_0_K_eV": {"C": 0.0, "O": -3.55}, "in_equilibrium_with": ["elemental C", "solid Nb₆C₅ from the Materials Project"]}, "unpaired_electrons": {"0": 0, "-1": 1, "-2": 0}}, "bader_charges": {"method": "Bader's partition of r²SCAN's density in our DFT code, on VASP's structures and spins, in units of e. They are usually much smaller than formal charges.", "by_the_cell's_charge": {"0": {"guest": -1.42, "atom_that_it_replaces": -1.23, "nearest_neighbours": [{"element": "Nb", "count": 3, "mean_charge": 2.52, "in_the_perfect_crystal": 2.46}]}, "−1": {"guest": -1.41, "atom_that_it_replaces": -1.23, "nearest_neighbours": [{"element": "Nb", "count": 3, "mean_charge": 2.41, "in_the_perfect_crystal": 2.46}]}, "−2": {"guest": -1.4, "atom_that_it_replaces": -1.23, "nearest_neighbours": [{"element": "Nb", "count": 3, "mean_charge": 2.3, "in_the_perfect_crystal": 2.46}]}}}, "second_code": {"method": "Our DFT code repeated the stable states in r²SCAN as single points on VASP's structures and spins, with its own PAW files and its own energies of the elements. It then searched each for a lower electronic state, with the spin free and the atoms held. The structures, the band edges, any change in a larger supercell and any hydrogen-like estimate are taken from the first calculation, so those aren't checked.", "levels_above_valence_band": {"(0/−1)": {"VASP_eV": 0.98, "dft_eV": 1.02, "difference_as_percent_of_the_gap": 2.7}, "(−1/−2)": {"dft_eV": 1.1, "difference_as_percent_of_the_gap": 1.7}}, "formation_energy_from_the_elements_in_mid_gap": {"VASP_eV": 5.75, "dft_eV": 5.7, "difference_as_percent": -0.8}, "search_by_charge": {"0": "It found no state more than 0.05 eV lower.", "−1": "It found no state more than 0.05 eV lower.", "−2": "It found no state more than 0.05 eV lower."}}, "g0w0": {"method": "Our DFT code ran G₀W₀ from r²SCAN, without spin–orbit coupling, on the host's own cell, with a k-mesh of 3×3×3, and on the defect's closed shells, with the supercell's 96 sites and one k-point. A closed shell's quasiparticle gives the level with the atoms held, and our own code corrects that for the cell's size, taking its charge as a point. VASP's energy of the relaxation that follows is added where an electron leaves, and subtracted where one arrives. A level that takes several electrons at once is the mean of its steps. These levels weren't converged in the cell's size or checked against measurements, and a d or f level can depend strongly on the functional from which G₀W₀ starts.", "host's_gap_eV": 1.17, "levels": {"(−1/−2)": {"r²SCAN's_level_as_percent_of_HSE06's_gap": 72, "G₀W₀'s_level_above_its_valence_band_eV": 0.82, "as_percent_of_its_gap": 70, "steps": [{"from_charge": -2, "to_charge": -1, "G₀W₀'s_level_with_the_atoms_held_eV": 0.49, "r²SCAN's_relaxation_energy_eV": 0.32, "change_in_a_larger_supercell_eV": 0.01}]}}}}, "HSE06": {"method": {"name": "HSE06 supercell at one k-point, with the atoms relaxed from where r²SCAN left them after a search in PBEsol, and corrected for its size, with r²SCAN's changes of energy in a larger supercell of 192 atoms at four k-points", "program": "Our DFT code, after the semilocal runs in VASP 6.6.1, with our own scripts for the search, the relaxations and the size correction", "known_error": "As it's run here, against 18 measured levels of s and p elements on a site (13 in Si or Ge), this method was 0.08 eV off on average, or 9% of the gap (36% at worst), and mostly too high, where guessing mid-gap is 32% off. That passed our mark. The tests of the method as it's run here weren't blind: the calculation, and our rules for which values count, were refined after results on those cases had been seen, though nothing was fitted to them."}, "values": {"host_band_gap_eV": 1.5, "stable_charges": [0, -1, -2], "further_charges_may_be_stable": true, "transition_levels": [{"charges": "0/-1", "above_valence_band_eV": 0.99, "below_conduction_band_eV": 0.51}, {"charges": "-1/-2", "above_valence_band_eV": 1.06, "below_conduction_band_eV": 0.44}], "capture_of_a_carrier": {"charge_before": -1, "captures": "hole", "zero_phonon_line_eV": 0.99, "relaxation_energy_eV": 0.6, "mean_phonon_energy_meV": 63, "huang_rhys_factor": 9.6, "classical_barrier_to_nonradiative_capture_eV": 0.06, "emission_peak_if_radiative_eV": null, "emission_width_at_300_K_eV": null}}}, "DD-RSH-CAM": {"method": {"name": "DD-RSH-CAM supercell at one k-point, with the atoms relaxed from where r²SCAN left them after a search in PBEsol, and corrected for its size, with r²SCAN's changes of energy in a larger supercell of 192 atoms at four k-points", "program": "Our DFT code, after the semilocal runs in VASP 6.6.1, with our own scripts for the search, the relaxations and the size correction", "known_error": "As it's run here, against 16 measured levels of s and p elements on a site (13 in Si or Ge), this method was 0.10 eV off on average, or 10% of the gap (42% at worst), and mostly too high, where guessing mid-gap is 31% off. That passed our mark. It gave no value for 2 more. The tests of the method as it's run here weren't blind: the calculation, and our rules for which values count, were refined after results on those cases had been seen, though nothing was fitted to them."}, "values": {"host_band_gap_eV": 1.53, "stable_charges": [0, -1, -2], "further_charges_may_be_stable": true, "transition_levels": [{"charges": "0/-1", "above_valence_band_eV": 0.98, "below_conduction_band_eV": 0.55}, {"charges": "-1/-2", "above_valence_band_eV": 1.05, "below_conduction_band_eV": 0.48}], "capture_of_a_carrier": {"charge_before": -1, "captures": "hole", "zero_phonon_line_eV": 0.98, "relaxation_energy_eV": 0.59, "mean_phonon_energy_meV": 61, "huang_rhys_factor": 9.7, "classical_barrier_to_nonradiative_capture_eV": 0.07, "emission_peak_if_radiative_eV": null, "emission_width_at_300_K_eV": null}}}}, "formation_energy_from_the_elements_in_mid_gap": {"about": "The guest comes from its element at 0 K, and any atom that it replaces returns to its own, so no compound limits their chemical potentials. The Fermi level is in the middle of HSE06's gap, and each method has its own lowest charge there. The elements have r²SCAN's structures and magnetic orders in each method, but for weak moments and moves worth under 0.05 eV, and any change that r²SCAN found in a larger supercell is added in each. Unless it's noted otherwise, the r²SCAN and rev-vdW-DF2 values are VASP's, shifted by our DFT code's difference from it on single points in r²SCAN. The HSE06 value comes from the same code and supercells as its levels, with no dispersion forces. The rev-vdW-DF2 value comes from single points in VASP on r²SCAN's structures and spins, at each charge within 0.5 eV of the lowest in r²SCAN. HSE06's and rev-vdW-DF2's formation energies haven't been checked against measurements.", "r²SCAN": {"program": "VASP, shifted towards our DFT code", "charge": 0, "energy_eV": 5.7}, "HSE06": {"program": "our DFT code", "charge": 0, "energy_eV": 5.7, "by_charge_with_fermi_level_at_valence_band_top_eV": {"0": 5.7, "−1": 6.7, "−2": 7.75}}, "rev-vdW-DF2": {"program": "VASP, shifted towards our DFT code", "charge": 0, "energy_eV": 5.65}, "agreement": {"on_the_sign": "they agree", "spread_eV": 0.05, "spread_as_percent_of_the_mean_size": 1}}, "explaining_quantities": {"about": "These are for the first supercell, and the charges that came out stable, except those whose energy is only an estimate. Each functional relaxes from the last one's structure, and stops once it's predicted to gain under 8 meV more (16 in r²SCAN, after its first step), so distances may be a few hundredths of an Å off its own minimum, or still the last one's. One k-point can split bonds that should be equal, by as much as 6% for a soft centre in a narrow gap, and so a splitting of that size doesn't show a real distortion. A guest's move off its site may be false too. Orbitals are Kohn–Sham ones at the supercell's one k-point, which misses the band edges, and count from that functional's own valence-band top with no correction for the cell's charge, so they aren't transition levels. The nearest atoms needn't all be bonded.", "host_band_edges_on_r²SCAN's_structure_with_the_mean_potentials_aligned": {"r²SCAN": {"valence_band_top_eV": 0.0, "conduction_band_bottom_eV": 0.7}, "HSE06": {"valence_band_top_eV": -0.5, "conduction_band_bottom_eV": 1.0}}, "host_static_permittivity_in_r²SCAN_principal_values": [21.6, 35.6, 35.6], "r²SCAN": {"moments_and_shares": "within VASP's atomic spheres", "nearest_atoms_of_the_replaced_atom_Å": {"Nb": [2.02, 2.03, 2.08]}, "by_charge": {"0": {"nearest_atoms_Å": {"Nb": [1.96, 1.97, 2.11]}, "guest_off_its_site_Å": 0.18, "largest_move_of_a_host_atom_Å": 0.21, "the_cell's_moment_μB": 0, "highest_filled_orbital": {"eV": -0.01, "percent_on_the_guest": 0}, "lowest_empty_orbital": {"eV": 0.72, "percent_on_the_guest": 0}}, "-1": {"nearest_atoms_Å": {"Nb": [1.97, 2.0, 2.04]}, "guest_off_its_site_Å": 0.18, "largest_move_of_a_host_atom_Å": 0.26, "the_cell's_moment_μB": 1, "moment_on_the_guest_μB": -0.02, "highest_filled_orbital": {"eV": 0.2, "percent_on_the_guest": 2}, "lowest_empty_orbital": {"eV": 0.67, "percent_on_the_guest": 2}}, "-2": {"nearest_atoms_Å": {"Nb": [1.93, 2.01, 2.05]}, "guest_off_its_site_Å": 0.25, "largest_move_of_a_host_atom_Å": 0.32, "the_cell's_moment_μB": 0, "highest_filled_orbital": {"eV": 0.25, "percent_on_the_guest": 2}, "lowest_empty_orbital": {"eV": 0.79, "percent_on_the_guest": 0}}}}, "HSE06": {"moments_and_shares": "Hirshfeld's and Voronoi's, in our DFT code", "nearest_atoms_of_the_replaced_atom_Å": {"Nb": [2.01, 2.05, 2.05]}, "by_charge": {"0": {"nearest_atoms_Å": {"Nb": [1.93, 1.94, 2.18]}, "guest_off_its_site_Å": 0.17, "largest_move_of_a_host_atom_Å": 0.21, "the_cell's_moment_μB": 0, "highest_filled_orbital": {"eV": 0.0, "percent_on_the_guest": 0}, "lowest_empty_orbital": {"eV": 1.57, "percent_on_the_guest": 2}}, "-1": {"nearest_atoms_Å": {"Nb": [1.94, 1.99, 2.07]}, "guest_off_its_site_Å": 0.16, "largest_move_of_a_host_atom_Å": 0.22, "the_cell's_moment_μB": 1, "moment_on_the_guest_μB": 0.0, "highest_filled_orbital": {"eV": 0.37, "percent_on_the_guest": 8}, "lowest_empty_orbital": {"eV": 1.47, "percent_on_the_guest": 7}}, "-2": {"nearest_atoms_Å": {"Nb": [1.9, 2.0, 2.06]}, "guest_off_its_site_Å": 0.24, "largest_move_of_a_host_atom_Å": 0.29, "the_cell's_moment_μB": 0, "highest_filled_orbital": {"eV": 0.37, "percent_on_the_guest": 7}, "lowest_empty_orbital": {"eV": 1.61, "percent_on_the_guest": 0}}}}, "DD-RSH-CAM": {"moments_and_shares": "Hirshfeld's and Voronoi's, in our DFT code", "nearest_atoms_of_the_replaced_atom_Å": {"Nb": [2.01, 2.05, 2.06]}, "by_charge": {"0": {"nearest_atoms_Å": {"Nb": [1.93, 1.95, 2.19]}, "guest_off_its_site_Å": 0.17, "largest_move_of_a_host_atom_Å": 0.21, "the_cell's_moment_μB": 0, "highest_filled_orbital": {"eV": 0.0, "percent_on_the_guest": 0}, "lowest_empty_orbital": {"eV": 1.59, "percent_on_the_guest": 2}}, "-1": {"nearest_atoms_Å": {"Nb": [1.95, 1.99, 2.08]}, "guest_off_its_site_Å": 0.15, "largest_move_of_a_host_atom_Å": 0.22, "the_cell's_moment_μB": 1, "moment_on_the_guest_μB": -0.01, "highest_filled_orbital": {"eV": 0.32, "percent_on_the_guest": 8}, "lowest_empty_orbital": {"eV": 1.5, "percent_on_the_guest": 6}}, "-2": {"nearest_atoms_Å": {"Nb": [1.91, 2.01, 2.07]}, "guest_off_its_site_Å": 0.23, "largest_move_of_a_host_atom_Å": 0.28, "the_cell's_moment_μB": 0, "highest_filled_orbital": {"eV": 0.33, "percent_on_the_guest": 7}, "lowest_empty_orbital": {"eV": 1.63, "percent_on_the_guest": 0}}}}}, "structure": {"host": {"relaxed_in": "r²SCAN", "relaxed_by": "our DFT code", "origin_choice": 2, "cell": {"a": 13.726, "c": 5.99}, "sites": [["Nb", "16f", 0.114, 0.1244, 0.4736], ["Nb", "16f", 0.1251, 0.3845, 0.2206], ["O", "16f", 0.0127, 0.3742, 0.9898], ["O", "16f", 0.0259, 0.3757, 0.5032], ["O", "16f", 0.1251, 0.0129, 0.2573], ["O", "16f", 0.125, 0.0239, 0.7486]], "starting_structure": "a measured one from the Crystallography Open Database"}, "defect_in_r²SCAN": {"supercell_vectors_Å": [[-6.863, -6.863, -2.995], [-6.863, 6.863, -2.995], [0.0, 0.0, -11.981]], "the_16_nearest_atoms_from_the_guest_by_charge_Å": {"0": [["Nb", 1.28, 0.18, 1.47], ["Nb", 1.36, -0.15, -1.41], ["Nb", -2.1, 0.02, 0.09], ["O", 2.75, 0.04, 0.01], ["O", 1.46, -1.91, 1.48], ["O", 1.42, 1.95, -1.53], ["O", -2.06, 1.39, -1.56], ["O", -2.08, -1.33, -1.59], ["O", 1.43, 2.13, 1.44], ["O", 1.43, -2.1, -1.53], ["O", 0.06, 0.04, -3.0], ["O", -2.1, -1.53, 1.54], ["O", 0.02, 0.0, 3.04], ["O", -2.13, 1.57, 1.51], ["Nb", -1.95, 0.04, 2.79], ["O", -0.49, -3.42, -0.1]], "-1": [["Nb", 1.51, -0.24, -1.24], ["Nb", 1.19, 0.11, 1.61], ["Nb", -2.01, -0.04, 0.35], ["O", 1.47, 1.87, -1.37], ["O", 2.81, -0.04, 0.26], ["O", -2.07, 1.34, -1.37], ["O", 0.1, -0.04, -2.84], ["O", -2.07, -1.4, -1.37], ["O", 1.43, -1.97, 1.66], ["O", 1.45, -2.19, -1.38], ["O", 1.41, 2.06, 1.66], ["O", -2.1, 1.53, 1.74], ["O", -2.08, -1.62, 1.74], ["O", 0.04, -0.09, 3.25], ["O", -0.49, 3.42, 0.19], ["Nb", -1.83, -0.03, -2.97]], "-2": [["Nb", 1.58, -0.23, -1.09], ["Nb", -1.94, -0.03, 0.5], ["Nb", 1.14, 0.09, 1.71], ["O", 1.51, 1.87, -1.26], ["O", 0.14, -0.04, -2.76], ["O", -2.06, 1.35, -1.26], ["O", -2.05, -1.4, -1.25], ["O", 2.84, -0.03, 0.42], ["O", 1.49, -2.19, -1.26], ["O", 1.43, -1.96, 1.78], ["O", 1.41, 2.05, 1.77], ["O", -2.05, 1.56, 1.88], ["O", -2.02, -1.64, 1.87], ["Nb", -1.78, -0.03, -2.84], ["O", 0.08, -0.08, 3.42], ["O", -0.46, 3.43, 0.29]]}}}, "notes": {"on all the methods": ["The perfect crystal gains by a distortion that a defect or a carrier set off in another calculation, so it is probably unstable at 0 K. These numbers count from the undistorted form, and a state whose cell has taken up that distortion comes out too low.", "Charges from 0 to −2 were calculated, in a supercell of 96 atoms whose images lie 10.2 Å apart. There, at one mean-value k-point, away from Γ, VASP relaxed 111 defect structures with PBEsol, and then, with r²SCAN, the best at each charge that the defect held. A relaxation stops, often at its first step in the second functional, once it is predicted to gain under 4 meV more in the first or 8 meV in the second (16 after its first step), and that gain is counted. One that runs out of steps may have up to 50 meV left. The size correction (after Kumagai and Oba) uses a static permittivity of 22 to 36 by axis. Of the structures in PBEsol, 28 began from random distortions on the reported site, at charges of 0, −1 and −2, and one of these came to no usable end. Where PBEsol left other forms near the best there, the lowest few were relaxed in r²SCAN too. That stage found no clearly lower state that is counted. Each of three sites of O had its own search through the charges. The numbers here are for the site O1, on which the defect costs least in r²SCAN, to within 0.05 eV, at a charge of 0. Of the four sites that O has, only three were calculated.", "No run was made at a positive charge, since the search stops where PBEsol shows no level of the defect's own for more holes, so such a state isn't ruled out. No sure result came of the search for a distortion that traps a hole at a charge of −2, so a lower state at a charge of −1 may have been missed.", "The levels on the other sites are only for information, and are from r²SCAN's energies in the first supercell, counted from HSE06's valence-band top. On O4 it costs 0.12 eV more in mid-gap, and has (0/−2) unsettled at 1.24 eV. So a lower state on another site may have been missed.", "Only the nearest neighbours are listed, so longer bonds may be left out.", "An element's sites are numbered in the order in which the structure lists them.", "Every value leaves out spin–orbit coupling, which in r²SCAN hardly changes the host's gap.", "The host was relaxed with its symmetry kept. On a coarser k-mesh that both codes took, VASP's gap with the supercell's PAW files differs from our DFT code's in HSE06 by −0.031 eV (−2.1%).", "DD-RSH-CAM's share of exact exchange comes from the electronic permittivity in r²SCAN, and wasn't made self-consistent. Fitted to the screening in the random-phase approximation on r²SCAN's bands, its inverse range is 1.37 Å⁻¹.", "The search can still miss a lower structure. In 91 settled defects of a random sample, twelve further random starting structures at each charge that they held lowered the least energy at some Fermi level by over 0.1 eV in 11, in r²SCAN's first supercell. The median of those falls was 0.4 eV (17% of the gap), and the largest 1.9 eV. Counting unstable charges too, 27 of 424 states fell by over 0.1 eV. This record's values include no such further random structures.", "To scale any error here, 0.1 eV is 6.7% of this crystal's gap in HSE06. The tests and other runs of ours that the methods' notes cite mostly used earlier builds of the programs."], "on r²SCAN": ["Aligned by the mean electrostatic potential, HSE06's valence-band top lies 0.50 eV below r²SCAN's, and its conduction-band bottom 0.31 eV above r²SCAN's, whose gap is 0.70 eV with the supercell's settings. Unless it is said below, a deep level stays put while those edges move, so its depth changes by that edge's shift.", "With r²SCAN, VASP also relaxed the states that are stable or nearly so in a larger supercell, of 192 atoms whose images lie 13.2 Å apart, and corrected them likewise. That changed their energies by +0.01 eV at 0, −0.05 eV at −1 and −0.05 eV at −2. In that cell they and the perfect crystal were last relaxed with four k-points in place of one, which by itself changed their energies by up to 0.02 eV. The results include those changes, while the structures and the relaxation that follows a capture are the first cell's. Any other charge takes the change of the nearest one that was repeated. Counting from the valence-band top, the first cell alone gave (0/−1) at 1.05 eV; (−1/−2) at 1.07 eV.", "At a charge of −2, it has 3 Nb at 1.93 to 2.05 Å, where O had 3 Nb at 2.01 to 2.08 Å, and lies 0.3 Å off the site. At a charge of −1, with one unpaired electron and 77% of the atoms' spin on four Nb, it has 3 Nb at 1.97 to 2.04 Å, where O had 3 Nb at 2.01 to 2.08 Å. At a charge of 0, it has 3 Nb at 1.96 to 2.11 Å, where O had 3 Nb at 2.01 to 2.08 Å.", "At a charge of −1 the defect can capture a hole from the valence-band top, which frees 0.98 eV. The atoms then move, by 3.3 amu^½ Å in mass-weighted distance, and give 0.44 eV to phonons, so the emission peaks at 0.54 eV. Of that relaxation, 0.10 eV is the correction for the cell's size, mostly for the ions' polarisation beyond it. The motion and its forces are only those within the cell. The two states' parabolas cross 0.17 eV up, which is the classical barrier to capture without light. Any error in HSE06's gap passes into these energies. With the atoms held, the captured hole's level lies near its band as the supercell's own run has that, which needn't be at the edge from which these energies count. So it may be mixed with that band's states, which would weaken the forces, and the phonons' energy, the Huang–Rhys factor and any emission's width aren't settled. The hole is taken from its band's edge, though by this method it first traps itself in this crystal, by 0.35 eV, which would lower the zero-phonon line by as much. In our tests of an earlier version of this method in GaN, emission peaks were 0.15 to 0.9 eV too low, or 4 to 26% of its gap.", "These further numbers aren't settled. At a charge of −1 the search for a trapped hole found one that is bound by 0.72 eV, but its level reached the gap's other edge, where this method can't follow it. The distortion that traps the hole costs 0.27 eV, so that its light would peak at 0.51 eV.", "O₂ is taken as no richer than at 1000 K and 1 bar, and all else is at 0 K.", "The charge −1 is stable by only 0.05 eV, which is within this method's error, so it may not be stable at all.", "The chemical potentials rest on energies at 0 K in r²SCAN, by our DFT code, of the elements, the host and any competing phases, each relaxed within its symmetry and searched for lower magnetic states in small cells. Those phases were picked from lists of known and predicted crystals by earlier calculations and learned potentials' estimates, so one may have been missed. Unmeasured cells that seem to be only the host with a little of the guest weren't counted.", "Between the charges 0 and −1 this C's Bader charge changes by only 0.01 e, so the carriers that make that difference probably lie mostly on the host's atoms.", "Between the charges −1 and −2 this C's Bader charge changes by only 0.01 e, so the carriers that make that difference probably lie mostly on the host's atoms."], "on HSE06": ["Our DFT code then relaxed the perfect cell and three of the defect's structures in HSE06, on the same lattice. The perfect cell's atoms moved by up to 0.03 Å, which gained 0.30 eV, and the defect's structures were given the same moves beforehand. The valence-band top and the gap of 1.50 eV are HSE06's by our DFT code for the crystal's own cell, whose atoms were relaxed likewise, but on a k-mesh and with its symmetry kept. That hardly changed the gap.", "At each structure's end our DFT code searched for a lower electronic state, with the net spin free. The atoms were held in that search, so it can miss a state that is lower only once they have moved. For the states that count it found none more than 0.03 eV lower.", "With r²SCAN, VASP also relaxed the states that are stable or nearly so in a larger supercell, of 192 atoms whose images lie 13.2 Å apart, and corrected them likewise. That changed their energies by +0.01 eV at 0, −0.05 eV at −1 and −0.05 eV at −2. In that cell they and the perfect crystal were last relaxed with four k-points in place of one, which by itself changed their energies by up to 0.02 eV. HSE06 wasn't run in that cell, and its energies at those charges are given the same changes. Any other charge takes the change of the nearest one that was repeated.", "As the Fermi level rises through the gap, the defect's charge goes from 0 to −1, then −2. (0/−1) lies 0.99 eV above the valence-band top and 0.51 eV below the conduction-band bottom. (−1/−2) lies 1.06 eV above the valence-band top and 0.44 eV below the conduction-band bottom. No positive state was found to be stable in the gap.", "At a charge of −2, it has 3 Nb at 1.90 to 2.06 Å, where O had 3 Nb at 2.01 to 2.05 Å. At a charge of −1, with one unpaired electron and 66% of the atoms' spin on three Nb, it has 3 Nb at 1.94 to 2.07 Å, where O had 3 Nb at 2.01 to 2.05 Å. At a charge of 0, it has 3 Nb at 1.93 to 2.18 Å, where O had 3 Nb at 2.01 to 2.05 Å.", "The defect's own relaxation in HSE06 gained 0.11 eV at 0, 0.26 eV at −1 and 0.28 eV at −2.", "At a charge of −1 the defect can capture a hole from the valence-band top, which frees 0.99 eV. The atoms then move, by 2.3 amu^½ Å in mass-weighted distance, and give 0.60 eV to phonons, so the emission peaks at 0.39 eV. Of that relaxation, 0.13 eV is the correction for the cell's size, mostly for the ions' polarisation beyond it. The motion and its forces are only those within the cell. By the forces that set off that motion, the phonons' mean energy is 63 meV, and so the Huang–Rhys factor is 9.6. That makes the band 0.46 eV wide at half its height in the cold, and 0.50 eV at 300 K. The two states' parabolas cross 0.06 eV up, which is the classical barrier to capture without light. Any error in HSE06's gap passes into these energies. Stiff modes rule the phonons' mean energy, so the Huang–Rhys factor is a lower bound. By these energies so much of what the capture frees goes to phonons that it would hardly give light, so its peak and width are only for information. This hybrid's light, as it's calculated here, wasn't checked against measurement.", "The charge −1 is stable by only 0.04 eV, which is within this method's error, so it may not be stable at all."], "on DD-RSH-CAM": ["Our DFT code then relaxed the perfect cell and three of the defect's structures in DD-RSH-CAM, on the same lattice. The perfect cell's atoms moved by up to 0.04 Å, which gained 0.40 eV, and the defect's structures were given the same moves beforehand. The valence-band top and the gap of 1.53 eV are DD-RSH-CAM's by our DFT code for the crystal's own cell, whose atoms were relaxed likewise, but on a k-mesh and with its symmetry kept. That narrowed the gap by 0.02 eV. DD-RSH-CAM's share of exact exchange falls from 100% at short range to 10% at long range, which is the inverse of the crystal's electronic permittivity, and is half way between at 0.3 Å. Where a band edge is made of d levels whose shell isn't full, DD-RSH-CAM's gap can be far too wide: by 1 to 3 eV in the monoxides from MnO to NiO (Liu et al., 2020, J. Phys.: Condens. Matter 32, 015502). In our tests it is 0.7 eV too wide in TiO₂, whose shell is empty, and in LiCoO₂, whose cobalt has no moment, it is 6.5 eV where HSE06 gives 4.2.", "At each structure's end our DFT code searched for a lower electronic state, with the net spin free. The atoms were held in that search, so it can miss a state that is lower only once they have moved. For the states that count it found none more than 0.03 eV lower.", "With r²SCAN, VASP also relaxed the states that are stable or nearly so in a larger supercell, of 192 atoms whose images lie 13.2 Å apart, and corrected them likewise. That changed their energies by +0.01 eV at 0, −0.05 eV at −1 and −0.05 eV at −2. In that cell they and the perfect crystal were last relaxed with four k-points in place of one, which by itself changed their energies by up to 0.02 eV. DD-RSH-CAM wasn't run in that cell, and its energies at those charges are given the same changes. Any other charge takes the change of the nearest one that was repeated.", "As the Fermi level rises through the gap, the defect's charge goes from 0 to −1, then −2. (0/−1) lies 0.98 eV above the valence-band top and 0.55 eV below the conduction-band bottom. (−1/−2) lies 1.05 eV above the valence-band top and 0.48 eV below the conduction-band bottom. No positive state was found to be stable in the gap.", "That puts (0/−1) 0.52 eV and (−1/−2) 0.42 eV below HSE06's conduction-band bottom.", "At a charge of −2, it has 3 Nb at 1.91 to 2.07 Å, where O had 3 Nb at 2.00 to 2.06 Å. At a charge of −1, with one unpaired electron and 65% of the atoms' spin on three Nb, it has 3 Nb at 1.95 to 2.08 Å, where O had 3 Nb at 2.00 to 2.06 Å. At a charge of 0, it has 3 Nb at 1.93 to 2.19 Å, where O had 3 Nb at 2.00 to 2.06 Å.", "The defect's own relaxation in DD-RSH-CAM gained 0.14 eV at 0, 0.27 eV at −1 and 0.29 eV at −2.", "At a charge of −1 the defect can capture a hole from the valence-band top, which frees 0.98 eV. The atoms then move, by 2.2 amu^½ Å in mass-weighted distance, and give 0.59 eV to phonons, so the emission peaks at 0.39 eV. Of that relaxation, 0.12 eV is the correction for the cell's size, mostly for the ions' polarisation beyond it. The motion and its forces are only those within the cell. By the forces that set off that motion, the phonons' mean energy is 61 meV, and so the Huang–Rhys factor is 9.7. That makes the band 0.45 eV wide at half its height in the cold, and 0.49 eV at 300 K. The two states' parabolas cross 0.07 eV up, which is the classical barrier to capture without light. Any error in DD-RSH-CAM's gap passes into these energies. Stiff modes rule the phonons' mean energy, so the Huang–Rhys factor is a lower bound. By these energies so much of what the capture frees goes to phonons that it would hardly give light, so its peak and width are only for information. This hybrid's light, as it's calculated here, wasn't checked against measurement.", "The charge −1 is stable by only 0.04 eV, which is within this method's error, so it may not be stable at all."]}, "run_times": ["HSE06 single point, with a search for lower states, in our DFT code, 2 runs (96 atoms): 790 to 1,229 s each on 8 vCPUs (AMD EPYC, Intel Xeon).", "HSE06 relaxation, with a search for lower states, in our DFT code, 5 runs (96 atoms): 731 to 6,376 s each on 8 vCPUs (AMD EPYC, Intel Xeon).", "HSE06 band edges of the host in our DFT code (48 atoms): 78 s on 16 vCPUs (AMD EPYC).", "HSE06 relaxation of the host's own cell in our DFT code (48 atoms): 531 s on 8 vCPUs (AMD EPYC).", "HSE06 band edges of the host in our DFT code (48 atoms): 174 s on 8 vCPUs (AMD EPYC).", "DD-RSH-CAM single point, with a search for lower states, in our DFT code, 2 runs (96 atoms): 577 to 3,382 s each on 8 vCPUs (Intel Xeon).", "DD-RSH-CAM relaxation, with a search for lower states, in our DFT code, 5 runs (96 atoms): 1,324 to 8,804 s each on 8 vCPUs (Intel Xeon).", "DD-RSH-CAM band edges of the host in our DFT code (48 atoms): 197 s on 16 vCPUs (AMD EPYC).", "DD-RSH-CAM relaxation of the host's own cell in our DFT code (48 atoms): 778 s on 8 vCPUs (AMD EPYC).", "DD-RSH-CAM band edges of the host in our DFT code (48 atoms): 281 s on 8 vCPUs (AMD EPYC).", "HSE06 single point of a reference in our DFT code, 2 runs (2 to 4 atoms): 10 to 24 s each on 8 vCPUs (AMD EPYC).", "r²SCAN single point, with a search for lower states, in our DFT code, 4 runs (96 atoms): 238 to 530 s each on 8 vCPUs (AMD EPYC, Intel Xeon).", "r²SCAN single point of a reference in our DFT code, 2 runs (2 to 4 atoms): 4 to 9 s each on 8 vCPUs (AMD EPYC).", "G₀W₀ of the host in our DFT code (48 atoms): 291 s on 16 vCPUs (AMD EPYC).", "G₀W₀ of a doped supercell in our DFT code (96 atoms): 159 s on 16 vCPUs (AMD EPYC)."]}